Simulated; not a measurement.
{"formula": "GdCCl", "space_group": "C2/m", "property": "magnetic ground state among collinear orders", "method": {"name": "r²SCAN+rVV10", "program": "dft", "known_error": "On compounds whose moments are Gd's in our tests, it told rightly whether a magnet has a net moment or is an antiferromagnet in 74 of 88, and gave a net moment to 14 of the 68 antiferromagnets. Its competing phases and elements may have used any of our builds. Put on one zero, their energies agreed within 0.13 meV per atom in nine of ten, but about one magnetic run in fifty ended in another state."}, "notes": ["The moments are spins alone, and a site's is that within a sphere whose radius is about 0.4 of its atom's shortest bond.", "Without a U, r²SCAN+rVV10 can turn an insulating oxide or halide with moments into a metal."], "caution": "Some of these results are doubtful; see the notes after them.", "structure": {"cell": {"a": 6.911, "b": 3.786, "c": 9.358, "beta": 95.22}, "sites": [["Gd", "4i", 0.1439, 0, 0.1616], ["C", "4i", 0.4265, 0, 0.041], ["Cl", "4i", 0.1772, 0, 0.6563]], "relaxed_in": "r²SCAN+rVV10", "starting_structure": "a calculated one from the Open Quantum Materials Database"}, "values": {"magnetic_order": "antiferromagnetic", "kind_of_order_is_decided_in_this_method": true, "net_moment_μB_per_formula_unit": 0.0, "site_moments_μB": {"Gd": [6.89, -6.89], "C": [0.03, -0.03]}, "list_of_orders": [{"order": "the ground state's order (spins opposed in all of the Gd–Gd pairs at 3.46 Å, none at 3.78 Å, all at 3.94 Å, none at 3.97 Å, all at 6.64 Å, half at 6.65 Å and none at 6.82 Å)", "energy_meV_per_magnetic_atom": -11.3}, {"order": "spins opposed in all of the Gd–Gd pairs at 3.46 Å, none at 3.78 Å, all at 3.94 Å, none at 3.97 Å, all at 6.64 Å, none at 6.65 Å and all at 6.82 Å", "energy_meV_per_magnetic_atom": -11.1}, {"order": "spins opposed in none of the Gd–Gd pairs at 3.46 Å, none at 3.78 Å, all at 3.94 Å, all at 3.97 Å, all at 6.64 Å, all at 6.65 Å and none at 6.82 Å", "energy_meV_per_magnetic_atom": -7.6}, {"order": "spins opposed in none of the Gd–Gd pairs at 3.46 Å, none at 3.78 Å, all at 3.94 Å, all at 3.97 Å, all at 6.64 Å, half at 6.65 Å and all at 6.82 Å", "energy_meV_per_magnetic_atom": -6.7}, {"order": "parallel spins", "energy_meV_per_magnetic_atom": 0}]}, "ground_state": {"method": "r²SCAN+rVV10", "program": "dft", "energy_above_hull_meV_per_atom": 0}, "notes_on_the_results": {"notes": ["By their coarse meshes of k-points, the list's energies can be several meV off.", "Spins are opposed in all of the Gd–Gd pairs at 3.47 Å and in none at 3.79 Å.", "This is the lowest state found from 17 collinear starts. The list's distances and energies, per Gd, are from rougher runs with fewer k-points, on the structure relaxed from parallel spins. With the two compared states relaxed and with the full k-points, this state lies 11.9 meV per Gd below parallel spins. The list leaves out further states, from −6.6 up.", "r²SCAN+rVV10 can choose the wrong magnetic order in a metal."]}}